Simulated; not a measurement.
{"formula": "CeCuAsH", "space_group": "P-3m1", "property": "optical response and colour of a metal", "method": {"name": "r²SCAN", "program": "dft", "known_error": "In our tests on 21 metals, its reflectance near 633 nm missed the measured one by 4 percentage points in the median, but by 19 to 28 in copper, TiN and AuAl₂, and in an earlier test by 38 in VN."}, "notes": ["The spectrum is that of independent particles, without local fields or spin–orbit coupling. The free electrons' damping isn't calculated, but taken as 0.1 eV. The transitions between bands are smeared by 0.1 eV, and their lifetimes, which would smooth peaks and dips, are left out.", "A reflectance is a flat surface's at normal incidence, and the colour is that of its mirror reflection in daylight. They and ε are means over polarisations. The film is free-standing and has that mean ε, and the sunlight is AM1.5G. The sphere is far smaller than the wavelength, and a value for a range is a mean over photon energy.", "r²SCAN puts the filled d bands of Cu too high, so any transitions from them begin too low, in a true metal by some tenths of an eV. These are the figures of the magnetic order that is given, and can change much with that order. The plasma energy and colour can be far off if the moments are false. Correlation, which makes the electrons of a narrow f band heavier, is left out, so the real plasma energies are probably lower. r²SCAN misplaces the f levels of Ce, so the transitions from or to them are unreliable.", "The remaining notes are on the crystal's structure and ground state.", "r²SCAN leaves the 4f electron of trivalent Ce at the Fermi level, which can make an insulator a metal. A partly filled 4f shell has several states in r²SCAN, and a calculation can end in one that is up to 0.1 eV per atom above the lowest.", "r²SCAN can give a metal moments that are too large, or that the real one lacks, and can choose the wrong order."], "caution": "Some of these results are doubtful; see the notes after them.", "values": {"unscreened_plasma_energy_of_free_electrons_eV": null, "polarisation_of_plasmon_and_onset": "none, as they are those of the mean ε", "lowest_plasmon_eV": null, "interband_onset_eV": null, "reflectance_percent": {"450 nm": 45, "550 nm": 46, "633 nm": 47, "650 nm": 47}, "permittivity_at_633_nm": {"ε1": 16, "ε2": 17}, "interband_ε2": {"0.5 eV": 4.3, "0.75 eV": 7.8, "1 eV": 9.1, "1.25 eV": 8.7, "1.5 eV": 10, "2 eV": 18, "3 eV": 12, "5 eV": 7.5}, "colour_CIELAB": {"L*": 74, "a*": 1, "b*": 2, "C*": 2}, "sunlight_absorbed_by_an_opaque_piece_percent": 56, "daylight_through_a_10_nm_film_percent": 24, "width_of_hyperbolic_range_eV": 0.0, "absorption_of_a_small_sphere_in_water_um2_per_um3": {"400 to 700 nm": 12, "700 to 1350 nm": 2.6}, "mean_interband_ε2_from_800_to_2500_nm": 8.4}, "structure": {"cell": {"a": 4.135, "c": 8.821}, "sites": [["Ce", "1a", 0, 0, 0], ["Ce", "1b", 0, 0, 0.5], ["Cu", "2d", "1/3", "2/3", 0.2347], ["As", "2d", "1/3", "2/3", 0.7134], ["H", "2d", "1/3", "2/3", 0.0485]], "relaxed_in": "r²SCAN", "starting_structure": "a calculated one, made by putting other elements into a structure from the Materials Project or the Crystallography Open Database and relaxing it with the learned potential PET-OMat"}, "ground_state": {"method": "r²SCAN", "program": "dft", "energy_above_hull_meV_per_atom": 0, "magnetic_order": "ferromagnetic", "kind_of_order_is_decided_in_this_method": false}, "notes_on_the_results": {"notes": ["In this method it is a semimetal, whose few free carriers depend on how the Fermi level is smeared. Their plasma energy comes out about 0.6 eV (0.5 across c and 0.8 along c), which is too rough to count as a value, and the plasmon gets none either.", "Up to 8 eV, the mean ε₂ of the transitions between bands has a local peak of 18 at 2.1 eV. It is already over 1 at 0.3 eV, the lowest energy that is looked at, so no onset is given.", "At 633 nm, depending on the polarisation, it reflects 49% across c and 43% along c, a contrast of 5 points by the unrounded values.", "The absorption of a small sphere of it in water has no strong, clear peak between 0.5 and 5 eV, but rises to 52 μm² per μm³ by 5 eV. The sphere's plasmon needs ε₁ near −3.5 and a small ε₂.", "From 6.51 eV to 6.61 eV, ε₁ is negative for one polarisation and positive for another. But to count as hyperbolic it has to be larger in size than ε₂ in both, and no such range is 0.05 eV wide. Within that stretch it comes nearest at 6.57 eV, where ε is −0.24 + 7.8i across c and 0.25 + 7.8i along c.", "The remaining notes are on the crystal's structure and ground state.", "The magnetic order is undecided, since the lowest states are too close to rank with confidence.", "The magnetic order is in doubt, since the runs that ranked the orders may have filled the orbitals differently.", "The ground state's bands, in r²SCAN, touch or overlap only slightly, and that functional can close a real gap."]}, "run_times": {"this_property": ["r²SCAN single point with independent-particle optics (8 atoms, 882 k-points, 64 empty bands, k·p interpolation between the k-points, spin-polarised): 33 min on 16 vCPUs (Intel Xeon)."]}}